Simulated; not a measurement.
{"fragment": "COOH", "formula": "CHO2", "face": "CoSi₂(111)", "about": "Part of a network of reactions for the thermal atomic layer deposition of CoSi2 on itself. The slab was cut from the crystal at rev-vdW-DF2's lattice (a = 5.349 Å), and is 10.7 Å thick, with its lowest 50% of atoms held and Si outermost. In rev-vdW-DF2 it had the lowest surface energy of 18 endings of 9 low-index faces that aren't polar, each in its smallest cell, at chemical potentials midway between those of the film's equilibria with its two neighbouring solids. In rev-vdW-DF2's tests of this slab with Cl, CO and an adatom, a finer k-mesh than the energies' moved an energy of adsorption by up to 0.02 eV (1.6%), a wider cell (where the site was the same) by 0.01 eV (1.2%), and more held layers by 0.09 eV (7.5%), where the percentages are of those energies' mean size.", "method": "Plane-wave PAW DFT. rev-vdW-DF2 made the structures and vibrations, from starts that learned potentials proposed, and r²SCAN+rVV10, optB88-vdW and RPBE are single points on those structures. optB88-vdW is close kin to rev-vdW-DF2, so their agreement shows little, and RPBE has no dispersion, so it binds large fragments too weakly. A star marks what is adsorbed. Each fragment is alone in its cell on a clean face, where a film that grows is crowded and rough. Energies are electronic, with no zero-point energy unless they say so. The slab is Co36Si72, with its lowest 54 atoms held, in a cell of 1.12 nm² by 27.5 Å, with a dipole correction. Its k-mesh is 2×2 shifted for structures and 3×3 shifted for energies, which are extrapolated from a Gaussian smearing of 0.2 eV. Each energy had a search for lower electronic states. rev-vdW-DF2's also tested for a magnet, and the other methods have spin only where it found one. Free molecules and solids were relaxed in rev-vdW-DF2 too, in cells and meshes of their own, and each method has one cutoff for them and the slab. Atoms count as bonded within 1.22 times the sum of their covalent radii plus 0.1 Å, and hollows of different stacking aren't told apart. Wavenumbers are with the slab held still, so by the reduced mass the stretch of a bond to one of its atoms is too low, by up to about half where that atom is much the lighter.", "search": "The learned potential PET-MAD relaxed 112 starts, which were made by docking it at random sites. It then tried 64 changes to the lowest. Another learned potential relaxed 144 more starts. DFT relaxed 2 of the proposed structures.", "known_errors": ["Against 9 binding energies of H, O and small molecules on Ru, Rh and Ir, derived from measurements, the mean absolute error was 0.33 eV (29% of the mean size) in rev-vdW-DF2, 0.49 (43%) in r²SCAN+rVV10, 0.33 (29%) in optB88-vdW and 0.29 (25%) in RPBE. In rev-vdW-DF2, all of them were too strong. RPBE's error is mostly that of NH₃ and two alkanes, which it binds too weakly or not at all. In rev-vdW-DF2, 7 differences between them of over 0.2 eV (0.61 on average) were 25% off, and 100% had the right sign. So rev-vdW-DF2 missed our pass mark (0.2 eV and 25%, with differences under 50% off and 85% right in sign). Trends between faces are barely tested. No measured case had a halogen, a precursor or a large ligand, or was on Mo or a compound.", "A random 75 early fragments were searched again, about three times as hard and from another seed. In rev-vdW-DF2 that found a state over 0.1 eV lower (3% of a mean formation energy) in 6 of them, by at most 0.8 eV. The larger ones among them had had about 50 to 65 starts on PET-MAD, where later ones have 112."], "first_starts_that_became_something_else_on_PET-MAD": {"CO* + OH*": 11, "CO2* + H*": 1}, "formation_energy_eV": {"reaction": "2 H2O(g) + CH4(g) → COOH* + 3.5 H2(g)", "rev-vdW-DF2": 1.28, "r²SCAN+rVV10": 1.3, "optB88-vdW": 1.26, "RPBE": 2.07, "range": "0.81 eV, 55% of their mean size (0.04 eV without RPBE)", "signs": "agree"}, "in_rev-vdW-DF2": {"bonded": "O to 1 Si; C to 1 Co and 1 Si", "bonds_to_the_slab_Å": {"O1–Si(s)": [1.8], "C2–Co(s)": [1.89], "C2–Si(s)": [2.37]}, "own_bonds_Å": {"O1–C2": 1.31, "C2–O3": 1.33, "O3–H4": 0.98}, "bader_charge_e": -0.69, "bader_charges_e": {"O1": -1.28, "C2": 1.1, "O3": -1.08, "H4": 0.58}, "work_function_eV": {"clean": 5.15, "with_it": 5.1}, "d_band_centre_of_the_bonded_atoms_when_clean_eV": -1.26, "largest_move_of_a_slab_atom_Å": 0.24, "poses_and_their_eV_above_it_on_the_structures_mesh": [["O to 1 Si; C to 1 Co and 1 Si", 0.0], ["O to 1 Co; C to 1 Si", 0.73]], "structure_Å": "O1 0.00 0.00 1.71; C2 -1.10 0.63 1.39; O3 -1.76 1.02 2.48; H4 -2.57 1.49 2.20; Si(s) 0.58 -0.34 0.04; Co(s) -1.44 0.83 -0.45"}, "run_times": ["a search for a fragment's poses with the learned potential PET-MAD (112 atoms): 907 s on 16 vCPUs (AMD EPYC).", "relaxations with a learned potential, and not DFT (112 atoms): 25 s on one shared H100.", "rev-vdW-DF2 relaxation of a slab, 3 runs (108 to 112 atoms): 32 to 73 s each on 16 vCPUs (AMD EPYC).", "rev-vdW-DF2 single point on a slab, with a search for lower electronic states, 3 runs (108 to 112 atoms): 19 to 363 s each on 16 vCPUs (AMD EPYC).", "r²SCAN+rVV10 single point on a slab, with a search for lower electronic states, 2 runs (108 to 112 atoms): 115 to 238 s each on 16 vCPUs (AMD EPYC).", "optB88-vdW single point on a slab, with a search for lower electronic states, 2 runs (108 to 112 atoms): 45 to 75 s each on 16 vCPUs (AMD EPYC).", "RPBE single point on a slab, with a search for lower electronic states, 2 runs (108 to 112 atoms): 34 to 66 s each on 16 vCPUs (AMD EPYC).", "rev-vdW-DF2 force constants of an adsorbate by finite differences in the DFT code (112 atoms): 470 s on 16 vCPUs (AMD EPYC)."]}